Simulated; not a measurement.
{"formula": "Mg(NO3)3", "space_group": "Cc", "property": "electric field gradients and quadrupole couplings", "method": {"name": "r²SCAN", "program": "dft", "known_error": "In our tests on 74 crystals, none a known magnet or with a U, 83 quadrupole couplings lay typically 10% from the measured ones, but small ones can be far off, and in four salts with nearly degenerate d orbitals Fe's Mössbauer splittings were mostly 1.6 to 3 times too large."}, "notes": ["The gradients are for atoms at rest. Vzz is the tensor's principal value of largest size. A coupling is the size of eQVzz/h, for the isotope's tabulated quadrupole moment Q (Stone, IAEA, INDC(NDS)-0833, 2021). A site's number counts its element's sites in the structure's order.", "The gradients are those of the magnetic state, whose order, uneven filling of the orbitals or slight distortion can give a site a gradient or an asymmetry that the structure's symmetry forbids. Where it makes a site's atoms differ, the largest is given. An NQR line leaves out the hyperfine field of that order, which would split it.", "The remaining notes are on the crystal's structure and ground state.", "r²SCAN can give a metal moments that are too large, or that the real one lacks, and can choose the wrong order."], "caution": "Some of these results are doubtful; see the notes after them.", "values": {"sites": {"Mg": {"Vzz_1e21_V_per_m2": 0.31, "asymmetry": 0.65, "isotope": "25Mg", "quadrupole_coupling_size_MHz": 1.5, "highest_NQR_line_MHz": 0.422}, "N1": {"Vzz_1e21_V_per_m2": 0.74, "asymmetry": 0.67, "Vzz_axis": "at 78° to its shortest bond (to O)", "isotope": "14N", "quadrupole_coupling_size_MHz": 0.367, "highest_NQR_line_MHz": 0.337}, "N2": {"Vzz_1e21_V_per_m2": 0.89, "asymmetry": 0.87, "Vzz_axis": "at 87° to its shortest bond (to O)", "isotope": "14N", "quadrupole_coupling_size_MHz": 0.442, "highest_NQR_line_MHz": 0.428}, "N3": {"Vzz_1e21_V_per_m2": -0.73, "asymmetry": 0.93, "Vzz_axis": "at 65° to its shortest bond (to O)", "isotope": "14N", "quadrupole_coupling_size_MHz": 0.359, "highest_NQR_line_MHz": 0.353}, "O1": {"Vzz_1e21_V_per_m2": 20.8, "asymmetry": 0.48, "isotope": "17O", "quadrupole_coupling_size_MHz": 12.9, "highest_NQR_line_MHz": 3.71}, "O2": {"Vzz_1e21_V_per_m2": 20.6, "asymmetry": 0.57, "isotope": "17O", "quadrupole_coupling_size_MHz": 12.7, "highest_NQR_line_MHz": 3.62}, "O3": {"Vzz_1e21_V_per_m2": 18.6, "asymmetry": 0.6, "isotope": "17O", "quadrupole_coupling_size_MHz": 11.5, "highest_NQR_line_MHz": 3.25}, "O4": {"Vzz_1e21_V_per_m2": 20.4, "asymmetry": 0.53, "isotope": "17O", "quadrupole_coupling_size_MHz": 12.6, "highest_NQR_line_MHz": 3.61}, "O5": {"Vzz_1e21_V_per_m2": 17.1, "asymmetry": 0.58, "isotope": "17O", "quadrupole_coupling_size_MHz": 10.6, "highest_NQR_line_MHz": 3.01}, "O6": {"Vzz_1e21_V_per_m2": 20.8, "asymmetry": 0.46, "isotope": "17O", "quadrupole_coupling_size_MHz": 12.9, "highest_NQR_line_MHz": 3.71}, "O7": {"Vzz_1e21_V_per_m2": 19.1, "asymmetry": 0.93, "isotope": "17O", "quadrupole_coupling_size_MHz": 11.8, "highest_NQR_line_MHz": 3.16}, "O8": {"Vzz_1e21_V_per_m2": 21.6, "asymmetry": 0.54, "isotope": "17O", "quadrupole_coupling_size_MHz": 13.4, "highest_NQR_line_MHz": 3.81}, "O9": {"Vzz_1e21_V_per_m2": 21.3, "asymmetry": 0.55, "isotope": "17O", "quadrupole_coupling_size_MHz": 13.2, "highest_NQR_line_MHz": 3.75}}}, "structure": {"cell": {"a": 13.819, "b": 6.774, "c": 8.842, "beta": 122.26}, "sites": [["Mg", "4a", 0, 0.2199, 0], ["N", "4a", 0.0671, 0.1684, 0.7185], ["N", "4a", 0.2491, 0.3878, 0.2039], ["N", "4a", 0.432, 0.0399, 0.7252], ["O", "4a", 0.0256, 0.1051, 0.8052], ["O", "4a", 0.0565, 0.0692, 0.5924], ["O", "4a", 0.1179, 0.3276, 0.7572], ["O", "4a", 0.1736, 0.2707, 0.1828], ["O", "4a", 0.2382, 0.5094, 0.582], ["O", "4a", 0.3382, 0.4017, 0.3563], ["O", "4a", 0.3603, 0.0629, 0.1023], ["O", "4a", 0.4681, 0.0029, 0.3857], ["O", "4a", 0.4718, 0.1928, 0.6979]], "relaxed_in": "r²SCAN", "starting_structure": "a calculated one from the Alexandria database"}, "ground_state": {"method": "r²SCAN", "program": "dft", "energy_above_hull_meV_per_atom": 94, "magnetic_order": "ferromagnetic", "kind_of_order_is_decided_in_this_method": false}, "notes_on_the_results": {"notes": ["By Löwdin's projections, N1's p orbital along the axis of Vzz holds 0.97 electrons, and the two across it 1.06 each on average; N2's p orbital along the axis of Vzz holds 0.99 electrons, and the two across it 1.05 each on average; N3's p orbital along the axis of Vzz holds 1.11 electrons, and the two across it 0.99 each on average. These counts move charge from anions to cations, so they compare only between sites with like neighbours, and to about 0.03 electron. In our tests an imbalance of under 0.2 electron followed the gradient poorly.", "At Mg, O1, O2, O3, O4, O5, O6, O7, O8 and O9, a coarser mesh of k-points may change the gradient by up to a quarter, or by 0.04 × 10²¹ V/m² where it is small.", "Where the asymmetry is near 1, Vzz's sign and axis say little.", "The remaining notes are on the crystal's structure and ground state.", "The magnetic order is undecided, since a rougher run with opposed spins, which are slight within the atomic spheres, ended near or below parallel spins and wasn't followed up.", "The ground state's Fermi level lies about 0.1 eV below a gap of about 3.6 eV, with 2 holes between them for every 26 atoms. The crystal's carriers and moments are those of holes in its anions' p bands. A functional without exact exchange spreads such holes too far, and so can a hybrid on the same symmetric structure. A real crystal would probably trap them, on single anions or in bonds between two, and not be a magnetic metal."]}, "run_times": {"this_property": ["r²SCAN single point with electric field gradients, 2 runs (26 atoms, spin-polarised): 55 s (144 k-points) and 99 s (300 k-points) on 16 vCPUs (AMD EPYC).", "r²SCAN single point (26 atoms, 288 k-points, spin-polarised): 2.3 min on 16 vCPUs (AMD EPYC).", "Together these used 78 vCPU-minutes."]}}